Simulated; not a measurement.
{"formula": "SrSnTeO6", "space_group": "P-31c", "property": "refractive index and optical absorption", "method": {"name": "r²SCAN by independent particles, moved to HSE06's gap, without excitons, local fields, phonons or spin–orbit coupling", "program": "dft", "known_error": "In our tests on 54 crystals with direct gaps over 1.2 eV, it missed the refractive index measured below the gap by 3% on average, while Abbe numbers were about a quarter too high, and absorption near the edge was often only half the measured."}, "notes": ["If p, d or f levels of Te form a band edge, spin–orbit coupling mixes them, which can brighten a weak or forbidden transition, though not one that parity forbids.", "The remaining notes are on the crystal's structure and ground state.", "The gap in r²SCAN is typically 20 to 30% too narrow, by our tests."], "structure": {"cell": {"a": 5.321, "c": 10.72}, "sites": [["Sr", "2b", 0, 0, 0], ["Sn", "2c", "1/3", "2/3", 0.25], ["Te", "2d", "2/3", "1/3", 0.25], ["O", "12i", 0.0188, 0.3851, 0.6473]], "relaxed_in": "r²SCAN", "starting_structure": "a calculated one from the Alexandria database"}, "values": {"refractive_index_at_long_wavelengths": 1.78, "electronic_permittivity": 3.18, "refractive_index_at_589_nm": 1.81, "refractive_index_at_589_nm_by_polarisation": {"across c": 1.83, "along c": 1.78}, "birefringence_at_long_wavelengths": 0.047, "birefringence_at_589_nm": 0.05, "abbe_number": 46, "onset_of_direct_absorption_at_1_per_μm_eV": 5.15, "onset_above_band_gap_eV": 0.54, "onset_of_direct_absorption_at_10_per_μm_eV": 5.64, "direct_absorption_at_589_nm_per_μm": 0, "efficiency_of_an_ideal_solar_cell_0.5_μm_thick_by_direct_absorption_percent": 0.0}, "ground_state": {"method": "r²SCAN", "program": "dft", "energy_above_hull_meV_per_atom": 0, "magnetic_order": "none"}, "notes_on_the_results": {"notes": ["Every transition is moved up by 1.09 eV, which makes the least direct gap 4.71 eV, as in HSE06. The band gap in HSE06 is 4.62 eV, and without phonons nothing is absorbed between the two.", "The transition across r²SCAN's least direct gap, at Γ, is weak: its Kane energy 2|p|²/m is 0.08 eV, as a mean over polarisations (0.12 across c and 0.00 along c). That is summed over the 2 transitions within about 0.03 eV of the lowest. The first transition at that point whose mean Kane energy is 1 eV or more lies 0.50 eV higher.", "Direct absorption that is under 1 per μm, but can still matter in a thick piece, begins at the least direct gap of 4.71 eV.", "The polarisations' onsets lie close together: their spread, from where one reaches 1 per μm to where all do, is 0.07 eV.", "Up to 12 eV, the mean ε₂, smoothed, has peaks of 1.9 at 6.9 eV, 1.0 at 7.9 eV and 7.1 at 10.6 eV.", "The onsets share the error of HSE06's gap. In our tests on crystals other than halides to which it gave 4 to 6 eV, HSE06 missed 14 measured band gaps by 0.4 eV on average, nearly always too narrow, and 28 edges of absorption by as much, either way."]}, "run_times": {"this_property": ["HSE06 single point with band energies (18 atoms, 32 k-points, bands at 1 k-point): 25 s on 16 vCPUs (AMD EPYC).", "r²SCAN single point with independent-particle optics, 2 runs (18 atoms, 75 k-points): 16 s (1 k-point for the optics, 42 empty bands) and 4.2 min (66 empty bands) on 4 vCPUs (AMD EPYC).", "Together these used 24 vCPU-minutes."]}}